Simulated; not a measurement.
{"series": "Ions by the loss of X from SnFX2, in the gas", "what_changes": "the ligand X", "about": "These values are gathered from the members' own records, and the series may have further members that aren't given here. A pair of members is compared in the methods that have both. The methods disagree on it if two put it in opposite orders, each by more than any stated margin, and it's otherwise too close to tell if one is within that margin. Signs are counted likewise. A percentage is null where the mean size is within the margin. Agreement between methods doesn't show that they're right.", "quantities": [{"quantity": "the threshold at 0 K of dissociative attachment, with the electron on what is lost, in eV", "methods_and_checks": ["A threshold is the least energy that an electron has to bring for the parts at rest, with no barrier or resonance calculated, and a negative one means that the step gives out energy. Single points in PySCF, in a triple-zeta basis with diffuse functions (quadruple zeta for CCSD(T)), on ωB97X-D3(BJ) structures, with a shared spin–orbit shift and, unless the value is vertical, zero-point energy. A member may never have been made. Each ion has the lowest form that any start reached. Other isomers weren't searched for, and may lie lower. Thresholds of attachment aren't checked against measurements."], "members": [{"member": "e⁻ + SnH2F → SnHF + H⁻ (X = H)", "ωB97M-V": 0.77, "PBE0-D3(BJ)": 0.95, "r²SCAN-D4": 0.97, "B2GP-PLYP-D3(BJ)": 0.91, "CCSD(T)": 0.77}, {"member": "e⁻ + SnMe2F → SnMeF + CH3⁻ (X = Me)", "ωB97M-V": 1.26, "PBE0-D3(BJ)": 1.42, "r²SCAN-D4": 1.4, "B2GP-PLYP-D3(BJ)": 1.27, "CCSD(T)": 1.22}, {"member": "e⁻ + SnFCl2 → SnFCl + Cl⁻ (X = Cl)", "ωB97M-V": -1.87, "PBE0-D3(BJ)": -1.72, "r²SCAN-D4": -1.66, "B2GP-PLYP-D3(BJ)": -1.89, "CCSD(T)": -1.88}, {"member": "e⁻ + SnFBr2 → SnFBr + Br⁻ (X = Br)", "ωB97M-V": -2.02, "PBE0-D3(BJ)": -1.87, "r²SCAN-D4": -1.82, "B2GP-PLYP-D3(BJ)": -2.0, "CCSD(T)": -2.05}, {"member": "e⁻ + SnFI2 → SnFI + I⁻ (X = I)", "ωB97M-V": -2.17, "PBE0-D3(BJ)": -2.01, "r²SCAN-D4": -1.99, "B2GP-PLYP-D3(BJ)": -2.08, "CCSD(T)": -2.19}, {"member": "e⁻ + SnF(NH2)2 → SnF(NH2) + NH2⁻ (X = NH2, amido)", "ωB97M-V": 0.44, "PBE0-D3(BJ)": 0.63, "r²SCAN-D4": 0.66, "B2GP-PLYP-D3(BJ)": 0.4, "CCSD(T)": 0.38}, {"member": "e⁻ + SnF(OH)2 → SnF(OH) + OH⁻ (X = OH, hydroxo)", "ωB97M-V": -0.06, "PBE0-D3(BJ)": 0.09, "r²SCAN-D4": 0.17, "B2GP-PLYP-D3(BJ)": -0.15, "CCSD(T)": -0.12}], "agreement": {"margin": 0.05, "all methods": {"on_each_member's_sign": {"agree": 6, "disagree": 1}, "on_each_pair's_order": {"agree": 21, "disagree": 0}}, "PBE0-D3(BJ) against ωB97M-V": {"on_each_member's_sign": {"agree": 6, "disagree": 1}, "on_each_pair's_order": {"agree": 21, "disagree": 0}, "mean_difference": 0.163, "mean_absolute_difference_as_percent_of_the_mean_size": 13.3, "mean_absolute_difference_in_changes_between_members_as_percent_of_their_mean_size": 1.0}, "r²SCAN-D4 against ωB97M-V": {"on_each_member's_sign": {"agree": 6, "disagree": 1}, "on_each_pair's_order": {"agree": 21, "disagree": 0}, "mean_difference": 0.197, "mean_absolute_difference_as_percent_of_the_mean_size": 16.1, "mean_absolute_difference_in_changes_between_members_as_percent_of_their_mean_size": 2.0}, "B2GP-PLYP-D3(BJ) against ωB97M-V": {"on_each_member's_sign": {"agree": 7, "disagree": 0}, "on_each_pair's_order": {"agree": 21, "disagree": 0}, "mean_difference": 0.0157, "mean_absolute_difference_as_percent_of_the_mean_size": 4.8, "mean_absolute_difference_in_changes_between_members_as_percent_of_their_mean_size": 5.4}, "CCSD(T) against ωB97M-V": {"on_each_member's_sign": {"agree": 7, "disagree": 0}, "on_each_pair's_order": {"agree": 21, "disagree": 0}, "mean_difference": -0.0314, "mean_absolute_difference_as_percent_of_the_mean_size": 2.6, "mean_absolute_difference_in_changes_between_members_as_percent_of_their_mean_size": 1.7}}}, {"quantity": "the threshold at 0 K of dissociative ionisation, in eV", "methods_and_checks": ["A threshold is the least energy that an electron has to bring for the parts at rest, with no barrier or resonance calculated, and a negative one means that the step gives out energy. Single points in PySCF, in a triple-zeta basis with diffuse functions (quadruple zeta for CCSD(T)), on ωB97X-D3(BJ) structures, with a shared spin–orbit shift and, unless the value is vertical, zero-point energy. A member may never have been made. Each ion has the lowest form that any start reached. Other isomers weren't searched for, and may lie lower. The check that follows covers only the members that are marked as within it. On 16 measured thresholds of dissociative ionisation (of halomethanes, three hydrides and three carbonyls), ωB97M-V is off by a mean of 0.25 eV (2.1%), which passes the limit of 3% that was set beforehand, as do its trends."], "members": [{"member": "e⁻ + SnH2F → SnHF⁺ + H + 2 e⁻ (X = H)", "ωB97M-V": 10.9, "PBE0-D3(BJ)": 10.81, "r²SCAN-D4": 10.87, "B2GP-PLYP-D3(BJ)": 10.77, "CCSD(T)": 10.93}, {"member": "e⁻ + SnMe2F → SnMeF⁺ + CH3 + 2 e⁻ (X = Me)", "ωB97M-V": 9.99, "PBE0-D3(BJ)": 9.91, "r²SCAN-D4": 9.77, "B2GP-PLYP-D3(BJ)": 9.86, "CCSD(T)": 10.0}, {"member": "e⁻ + SnFCl2 → SnFCl⁺ + Cl + 2 e⁻ (X = Cl)", "ωB97M-V": 12.14, "PBE0-D3(BJ)": 12.12, "r²SCAN-D4": 12.19, "B2GP-PLYP-D3(BJ)": 12.08, "CCSD(T)": 12.14}, {"member": "e⁻ + SnFBr2 → SnFBr⁺ + Br + 2 e⁻ (X = Br)", "ωB97M-V": 11.31, "PBE0-D3(BJ)": 11.4, "r²SCAN-D4": 11.49, "B2GP-PLYP-D3(BJ)": 11.36, "CCSD(T)": 11.37}, {"member": "e⁻ + SnFI2 → SnFI⁺ + I + 2 e⁻ (X = I)", "ωB97M-V": 9.86, "PBE0-D3(BJ)": 10.15, "r²SCAN-D4": 10.23, "B2GP-PLYP-D3(BJ)": 9.98, "CCSD(T)": 9.94}, {"member": "e⁻ + SnF(NH2)2 → SnF(NH2)⁺ + NH2 + 2 e⁻ (X = NH2, amido)", "ωB97M-V": 10.18, "PBE0-D3(BJ)": 10.15, "r²SCAN-D4": 10.17, "B2GP-PLYP-D3(BJ)": 10.09, "CCSD(T)": 10.22}, {"member": "e⁻ + SnF(OH)2 → SnF(OH)⁺ + OH + 2 e⁻ (X = OH, hydroxo)", "ωB97M-V": 11.87, "PBE0-D3(BJ)": 11.76, "r²SCAN-D4": 11.82, "B2GP-PLYP-D3(BJ)": 11.88, "CCSD(T)": 11.98}], "agreement": {"margin": 0.05, "all methods": {"on_each_member's_sign": {"agree": 7, "disagree": 0}, "on_each_pair's_order": {"agree": 19, "disagree": 2}}, "PBE0-D3(BJ) against ωB97M-V": {"on_each_member's_sign": {"agree": 7, "disagree": 0}, "on_each_pair's_order": {"agree": 19, "disagree": 1, "too_close_to_tell": 1}, "mean_difference": 0.00714, "mean_absolute_difference_as_percent_of_the_mean_size": 0.9, "mean_absolute_difference_in_changes_between_members_as_percent_of_their_mean_size": 13.8}, "r²SCAN-D4 against ωB97M-V": {"on_each_member's_sign": {"agree": 7, "disagree": 0}, "on_each_pair's_order": {"agree": 19, "disagree": 2}, "mean_difference": 0.0414, "mean_absolute_difference_as_percent_of_the_mean_size": 1.2, "mean_absolute_difference_in_changes_between_members_as_percent_of_their_mean_size": 19.7}, "B2GP-PLYP-D3(BJ) against ωB97M-V": {"on_each_member's_sign": {"agree": 7, "disagree": 0}, "on_each_pair's_order": {"agree": 20, "disagree": 1}, "mean_difference": -0.0329, "mean_absolute_difference_as_percent_of_the_mean_size": 0.8, "mean_absolute_difference_in_changes_between_members_as_percent_of_their_mean_size": 10.3}, "CCSD(T) against ωB97M-V": {"on_each_member's_sign": {"agree": 7, "disagree": 0}, "on_each_pair's_order": {"agree": 21, "disagree": 0}, "mean_difference": 0.0471, "mean_absolute_difference_as_percent_of_the_mean_size": 0.4, "mean_absolute_difference_in_changes_between_members_as_percent_of_their_mean_size": 4.3}}}, {"quantity": "the threshold at 0 K of dissociative attachment, with the electron on what remains, in eV", "methods_and_checks": ["A threshold is the least energy that an electron has to bring for the parts at rest, with no barrier or resonance calculated, and a negative one means that the step gives out energy. Single points in PySCF, in a triple-zeta basis with diffuse functions (quadruple zeta for CCSD(T)), on ωB97X-D3(BJ) structures, with a shared spin–orbit shift and, unless the value is vertical, zero-point energy. A member may never have been made. Each ion has the lowest form that any start reached. Other isomers weren't searched for, and may lie lower. Thresholds of attachment aren't checked against measurements."], "members": [{"member": "e⁻ + SnH2F → SnHF⁻ + H (X = H)", "ωB97M-V": 0.41, "PBE0-D3(BJ)": 0.33, "r²SCAN-D4": 0.37, "B2GP-PLYP-D3(BJ)": 0.31, "CCSD(T)": 0.36}, {"member": "e⁻ + SnMe2F → SnMeF⁻ + CH3 (X = Me)", "ωB97M-V": 0.43, "PBE0-D3(BJ)": 0.4, "r²SCAN-D4": 0.26, "B2GP-PLYP-D3(BJ)": 0.35, "CCSD(T)": 0.36}, {"member": "e⁻ + SnFCl2 → SnFCl⁻ + Cl (X = Cl)", "ωB97M-V": 0.37, "PBE0-D3(BJ)": 0.41, "r²SCAN-D4": 0.49, "B2GP-PLYP-D3(BJ)": 0.3, "CCSD(T)": 0.31}, {"member": "e⁻ + SnFBr2 → SnFBr⁻ + Br (X = Br)", "ωB97M-V": -0.22, "PBE0-D3(BJ)": -0.06, "r²SCAN-D4": 0.01, "B2GP-PLYP-D3(BJ)": -0.16, "CCSD(T)": -0.21}, {"member": "e⁻ + SnFI2 → SnFI⁻ + I (X = I)", "ωB97M-V": -0.81, "PBE0-D3(BJ)": -0.61, "r²SCAN-D4": -0.6, "B2GP-PLYP-D3(BJ)": -0.67, "CCSD(T)": -0.79}, {"member": "e⁻ + SnF(NH2)2 → SnF(NH2)⁻ + NH2 (X = NH2, amido)", "ωB97M-V": 0.57, "PBE0-D3(BJ)": 0.57, "r²SCAN-D4": 0.57, "B2GP-PLYP-D3(BJ)": 0.54, "CCSD(T)": 0.55}, {"member": "e⁻ + SnF(OH)2 → SnF(OH)⁻ + OH (X = OH, hydroxo)", "ωB97M-V": 0.89, "PBE0-D3(BJ)": 0.85, "r²SCAN-D4": 0.93, "B2GP-PLYP-D3(BJ)": 0.86, "CCSD(T)": 0.9}], "agreement": {"margin": 0.05, "all methods": {"on_each_member's_sign": {"agree": 6, "disagree": 0, "too_close_to_tell": 1}, "on_each_pair's_order": {"agree": 18, "disagree": 2, "too_close_to_tell": 1}}, "PBE0-D3(BJ) against ωB97M-V": {"on_each_member's_sign": {"agree": 7, "disagree": 0}, "on_each_pair's_order": {"agree": 18, "disagree": 0, "too_close_to_tell": 3}, "mean_difference": 0.0357, "mean_absolute_difference_as_percent_of_the_mean_size": 14.9, "mean_absolute_difference_in_changes_between_members_as_percent_of_their_mean_size": 19.4}, "r²SCAN-D4 against ωB97M-V": {"on_each_member's_sign": {"agree": 6, "disagree": 0, "too_close_to_tell": 1}, "on_each_pair's_order": {"agree": 18, "disagree": 1, "too_close_to_tell": 2}, "mean_difference": 0.0557, "mean_absolute_difference_as_percent_of_the_mean_size": 21.9, "mean_absolute_difference_in_changes_between_members_as_percent_of_their_mean_size": 27.0}, "B2GP-PLYP-D3(BJ) against ωB97M-V": {"on_each_member's_sign": {"agree": 7, "disagree": 0}, "on_each_pair's_order": {"agree": 18, "disagree": 0, "too_close_to_tell": 3}, "mean_difference": -0.0157, "mean_absolute_difference_as_percent_of_the_mean_size": 13.8, "mean_absolute_difference_in_changes_between_members_as_percent_of_their_mean_size": 15.4}, "CCSD(T) against ωB97M-V": {"on_each_member's_sign": {"agree": 7, "disagree": 0}, "on_each_pair's_order": {"agree": 18, "disagree": 0, "too_close_to_tell": 3}, "mean_difference": -0.0229, "mean_absolute_difference_as_percent_of_the_mean_size": 6.5, "mean_absolute_difference_in_changes_between_members_as_percent_of_their_mean_size": 7.0}}}]}